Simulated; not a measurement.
{"formula": "NbRu", "space_group": "P4/mmm", "property": "phonon-limited electrical resistivity", "method": {"name": "An attempt at harmonic phonons and their coupling to the electrons by linear response in r²SCAN, without spin–orbit coupling", "program": "dft", "known_error": "In our tests, several metals that have been made had an imaginary phonon in PBEsol, and of the 48 that didn't, three had one in r²SCAN."}, "notes": ["The run wasn't on the structure given, but on the one to which it relaxes again in r²SCAN without moments."], "caution": "The crystal's structure or ground state is in some doubt; see the notes after the results.", "values": {"resistivity_300K_microohm_cm": null}, "structure": {"cell": {"a": 3.22, "c": 3.05}, "sites": [["Nb", "1a", 0, 0, 0], ["Ru", "1d", 0.5, 0.5, 0.5]], "relaxed_in": "r²SCAN", "starting_structure": "a calculated one from the Materials Project"}, "ground_state": {"method": "r²SCAN", "program": "dft", "energy_above_hull_meV_per_atom": 94, "magnetic_order": "ferromagnetic"}, "notes_on_the_results": {"notes": ["No value is given. The ground state has moments, which a run in PBEsol didn't keep, and this calculation is of the crystal without them.", "In r²SCAN it has an imaginary harmonic phonon, of 16.5i meV at q = (0.33, 0.33, 0) in the reciprocal axes of the cell that is given. The crystal may distort, or be held by its atoms' own motion, or the functional may be wrong. In that phonon, Ru has 80% of the atoms' mean square displacement and Nb 20%. That displacement is 100% in the plane of a and b. Of the mean square motion between Ru and its nearest neighbours (Nb), 17% is along the bonds and the rest across them.", "The remaining notes are on the crystal's structure and ground state.", "The crystal's relaxation began in space group Pm-3m with 2 atoms in the primitive cell, and didn't keep that symmetry.", "The crystal lies 94 meV per atom above another structure of this formula, one built by analogy with a form of Nb₅VRu₆, in space group Immm.", "DFT often gives a metal weak moments that the real one lacks, so this one's may not be real.", "The ground state leaves out spin–orbit coupling, which is strong on Ru, and can change or remove the moments, and with them the order and any gap."]}, "run_times": {"this_property": ["r²SCAN single point (2 atoms, 250 k-points): 7 s on 4 vCPUs (Intel Xeon).", "r²SCAN relaxation, 2 runs (2 atoms): 17 s (2,662 k-points, 5 steps) and 29 s (6,656 k-points, 4 steps) on 4 vCPUs (Intel Xeon).", "r²SCAN DFPT electron–phonon coupling with its ground state, Boltzmann resistivity and Eliashberg equations, stopped early after an imaginary phonon (2 atoms, 1,458 k-points, 54-point q-mesh): 34 s on 16 vCPUs (AMD EPYC).", "Together these used 13 vCPU-minutes."]}}